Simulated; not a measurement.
{"formula": "Mg3IrGa3", "space_group": "C2/m", "property": "orbital make-up of the electronic states", "method": {"name": "r²SCAN, with Löwdin's projections of the states", "program": "our DFT code", "known_error": "In our tests on 61 crystals, our DFT code and VASP agreed within 0.05 eV on a centre and 1 point on a share nine times in ten, but another choice of orbitals often changes a share by 10 to 60% of itself, and typically moves a centre by 0.1 eV, or by 0.3 for an early metal's d and 0.7 for a metal's p."}, "notes": ["Our DFT code projects the states on free atoms' orbitals, made orthogonal by Löwdin's method, and our own script averages over energy, so counts and shares are approximate.", "A shell's centre is the mean energy of the middle 80% of its filled states, over all its element's atoms, and its marks are the means around their 10% and 90% points. Its count includes its share of the bonds, so a formally empty shell has one too.", "Energies are from the Fermi level, and states are counted down to −12 eV, or −17 for Ga 4s and Ga 4p. A shell may have gaps between its marks, so its centre is a mean and needn't be a level. Weight in a distant band can pull a mark far out, and the centre too.", "Densities of states are of both spins, and are converged to about 5%, except beside narrow peaks and in dips. Those at the Fermi level are averaged over about 0.1 eV, so beside a steep edge they take in its tail.", "The rest of the states lies in shells that aren't named, such as most elements' outer s, or in no orbital, as between the atoms. Most metals' empty p shells aren't projected on, so their neighbours' counts and shares take in part of that weight.", "These states are calculated without spin–orbit coupling, which would split Ir 5d."], "values": {"filled_shells": {"Ir 5d": {"electrons_per_atom": 8.4, "centre_eV": -2.66, "lower_mark_eV": -4.5, "upper_mark_eV": -1.2}, "Ga 4s": {"electrons_per_atom": 1.4, "centre_eV": -6.47, "lower_mark_eV": -9.2, "upper_mark_eV": -2.0}, "Ga 4p": {"electrons_per_atom": 2.7, "centre_eV": -3.02, "lower_mark_eV": -6.8, "upper_mark_eV": -0.5}}, "states_at_the_fermi_level_per_eV_per_atom": 0.34, "mean_states_per_eV_per_atom_in_ranges_from_the_fermi_level": {"−1.5 to 0 eV": 0.43, "−0.3 to 0 eV": 0.37, "0 to 0.3 eV": 0.33, "0 to 1.5 eV": 0.31}, "shares_at_the_fermi_level_percent": {"Ga 4p": 58, "Ir 5d": 17, "Ga 4s": 7, "the rest": 17}, "states_at_the_fermi_level_per_eV_per_atom_of_its_element": {"Ir 5d": 0.4, "Ga 4s": 0.055, "Ga 4p": 0.46}}, "structure": {"cell": {"a": 9.87, "b": 3.84, "c": 14.302, "beta": 106.83}, "sites": [["Mg", "4i", 0.0119, 0, 0.3759], ["Mg", "4i", 0.1132, 0, 0.9219], ["Mg", "4i", 0.2494, 0, 0.2413], ["Ir", "4i", 0.2729, 0, 0.6238], ["Ga", "4i", 0.3517, 0, 0.4689], ["Ga", "4i", 0.3897, 0, 0.9243], ["Ga", "4i", 0.4768, 0, 0.7735]], "relaxed_in": "r²SCAN", "starting_structure": "a calculated one from the Alexandria database"}, "ground_state": {"method": "r²SCAN", "program": "our DFT code", "energy_above_hull_meV_per_atom": 66, "magnetic_order": "none"}, "notes_on_the_results": {"notes": ["Within 1.5 eV of the Fermi level the density of states, per eV and atom and averaged over about 0.1 eV, is highest (0.54) at the lower end of that range. Within 1.5 eV of the Fermi level it is lowest (0.28) at +1.05 eV."]}, "run_times": {"this_property": ["Our DFT code, r²SCAN single point with density of states (14 atoms, 10×10×10 k-mesh, 19×19×19 k-mesh for the density of states): 3.9 min on 16 vCPUs (AMD EPYC)."]}}